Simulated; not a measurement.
{"formula": "HgC4N2H4Br2", "space_group": "C2/m", "property": "spin–orbit splittings at the band edges", "method": {"name": "r²SCAN with spin–orbit coupling", "program": "dft", "known_error": "In our tests on 11 semiconductors with no atom heavier than tellurium, r²SCAN's split-off energies were typically 5% under the measured ones (in Carrier and Wei, arXiv:cond-mat/0403409), while its gaps are usually too narrow, and its spin splittings have had only one test against measurement (Sakano et al., arXiv:1205.3005)."}, "notes": ["The bands, and so the gap, were made self-consistent with spin–orbit coupling, with no atom moved.", "The crystal has an inversion, which with time reversal keeps every level twofold, so no band's spins are split.", "Coordinates of k are in the reciprocal axes of the conventional cell.", "The remaining notes are on the crystal's structure and ground state.", "The gap in r²SCAN+rVV10 is typically 20 to 30% too narrow, by our tests."], "caution": "The crystal's structure or ground state is in some doubt; see the notes after the results.", "values": {"r²SCAN_gap_without_the_coupling_eV": 2.2, "r²SCAN_gap_with_the_coupling_eV": 2.15, "valence_top_at": "Γ", "conduction_bottom_at": "zone-boundary point k = (1, 0, −0.5)", "valence_spin_splitting_meV": 0, "valence_spin_splitting_coefficient_α_eV_Å": 0, "conduction_spin_splitting_meV": 0, "conduction_spin_splitting_coefficient_α_eV_Å": 0}, "structure": {"cell": {"a": 12.265, "b": 7.67, "c": 3.905, "beta": 94.79}, "sites": [["Hg", "2a", 0, 0, 0], ["C", "8j", 0.0881, 0.4094, 0.9233], ["N", "4g", 0, 0.3207, 0], ["H", "8j", 0.159, 0.3357, 0.859], ["Br", "4i", 0.1637, 0, 0.5308]], "relaxed_in": "r²SCAN+rVV10", "starting_structure": "a measured one from the Crystallography Open Database"}, "ground_state": {"method": "r²SCAN+rVV10", "program": "dft", "energy_above_hull_meV_per_atom": 249, "magnetic_order": "none"}, "notes_on_the_results": {"notes": ["Without the coupling, neither edge is a threefold level that lies clear of the other bands, so no split-off energy is given.", "The remaining notes are on the crystal's structure and ground state.", "Learned potentials relaxed some other structures of this formula and put them higher, and DFT didn't calculate them, so one may still be lower."]}, "run_times": {"this_property": ["r²SCAN single point, 2 runs (13 atoms): 6 s (48 k-points) and 9 s (210 k-points) on 4 vCPUs (AMD EPYC).", "r²SCAN single point with band energies (13 atoms, 48 k-points, bands at 117 k-points): 7 s on 16 vCPUs (AMD EPYC).", "r²SCAN single point with band energies, 2 runs (13 atoms, 48 k-points): 7 s (bands at 51 k-points) and 7 s (bands at 15 k-points) on 4 vCPUs (AMD EPYC).", "r²SCAN+SOC single point with band energies (13 atoms, 48 k-points, with a search for the band edges over many further k-points): 9 s on 16 vCPUs (AMD EPYC).", "Together these used 6.2 vCPU-minutes."]}}